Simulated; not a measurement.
{"formula": "Mn4AuAlC2", "space_group": "P-6m2", "property": "magnetic ground state among collinear orders", "method": {"name": "r²SCAN", "program": "dft", "known_error": "On metals of V to Ni other than oxides and halides in our tests, it told rightly whether a magnet has a net moment or is an antiferromagnet in 82 of 96, made strong magnets' net moments 14% too large on average, and gave moments to 13 of 22 that have no magnetic order. Its competing phases and elements may have used any of our builds. Put on one zero, their energies agreed within 0.13 meV per atom in nine of ten, but about one magnetic run in fifty ended in another state."}, "notes": ["The moments are spins alone, and a site's is that within a sphere whose radius is about 0.4 of its atom's shortest bond.", "A label such as Mn1 counts that element's sites, in the structure's order.", "The values with spin–orbit coupling rest on a further run, with no atom moved and the spins started along c. All the others leave it out.", "Plain r²SCAN's moments in the antiferromagnetic metals that we tested were about right where the measured ones are large, but 1 to 2 μB too high where those are about 2 μB or less. Plain r²SCAN also gives moments, small or large, to many metals that have no magnetic order."], "caution": "Some of these results are doubtful; see the notes after them.", "structure": {"cell": {"a": 2.907, "c": 12.906}, "sites": [["Mn", "2g", 0, 0, 0.3376], ["Mn", "2h", "1/3", "2/3", 0.1723], ["Au", "1a", 0, 0, 0], ["Al", "1d", "1/3", "2/3", 0.5], ["C", "2i", "2/3", "1/3", 0.2549]], "relaxed_in": "r²SCAN", "starting_structure": "a calculated one from the Open Quantum Materials Database"}, "values": {"magnetic_order": "antiferromagnetic", "kind_of_order_is_decided_in_this_method": true, "net_moment_μB_per_formula_unit": 0.0, "site_moments_μB": {"Mn1": [2.37, -2.37], "Mn2": [2.71, -2.71], "C": [0.29, -0.29]}, "with_spin_orbit": {"sizes_of_spin_moments_μB": {"Mn": {"from": 2.37, "to": 2.71}, "C": 0.29}}, "without_it_on_the_same_k_points": {"sizes_of_spin_moments_μB": {"Mn": {"from": 2.37, "to": 2.71}, "C": 0.29}}, "list_of_orders": [{"order": "the ground state's order (spins opposed in none of the Mn1–Mn2 pairs at 2.72 Å, all of the Mn1–Mn1 pairs at 4.17 Å and all of the Mn2–Mn2 pairs at 4.45 Å)", "energy_meV_per_magnetic_atom": -11.1}, {"order": "spins opposed in none of the Mn1–Mn2 pairs at 2.72 Å, all of the Mn1–Mn1 pairs at 4.17 Å and none of the Mn2–Mn2 pairs at 4.45 Å", "energy_meV_per_magnetic_atom": -10.1}, {"order": "parallel spins", "energy_meV_per_magnetic_atom": 0}, {"order": "spins opposed in all of the Mn1–Mn2 pairs at 2.72 Å, all of the Mn1–Mn1 pairs at 4.17 Å and all of the Mn2–Mn2 pairs at 4.45 Å", "energy_meV_per_magnetic_atom": 102}]}, "ground_state": {"method": "r²SCAN", "program": "dft", "energy_above_hull_meV_per_atom": 76}, "notes_on_the_results": {"notes": ["By their coarse meshes of k-points, the list's energies can be several meV off.", "Spins are parallel out to 3.98 Å, and opposed in all of the Mn1–Mn1 pairs at 4.19 Å and in all of the Mn2–Mn2 pairs at 4.45 Å. The spins form (001) layers 2.1 to 4.4 Å apart, two up and two down.", "This is the lowest state found from 24 collinear starts. The list's distances and energies, per Mn, are from rougher runs with fewer k-points, on the structure relaxed from parallel spins. With the two compared states relaxed and with the full k-points, this state lies 12.9 meV per Mn below parallel spins. The list leaves out further states, from +3.3 up."]}}